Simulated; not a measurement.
{"formula": "ScCuSi", "space_group": "P2_1/m", "property": "band gap", "method": {"name": "HSE06, without phonons or spin–orbit coupling", "program": "dft", "known_error": "In our tests HSE06 closed several narrow gaps, of up to 0.3 eV, and an optical one of 0.75 eV. A zero can also be false where the real crystal has a lower symmetry."}, "structure": {"cell": {"a": 6.44, "b": 3.952, "c": 10.931, "beta": 90.05}, "sites": [["Sc", "2e", 0.0022, 0.25, 0.198], ["Sc", "2e", 0.5067, 0.25, 0.1286], ["Sc", "2e", 0.663, 0.25, 0.423], ["Cu", "2e", 0.0077, 0.25, 0.5896], ["Cu", "2e", 0.1577, 0.25, 0.9578], ["Cu", "2e", 0.6569, 0.25, 0.7058], ["Si", "2e", 0.2332, 0.25, 0.4068], ["Si", "2e", 0.2792, 0.25, 0.7479], ["Si", "2e", 0.7741, 0.25, 0.9258]], "relaxed_in": "r²SCAN", "starting_structure": "a calculated one from the Alexandria database"}, "values": {"band_gap_eV": 0.0}, "ground_state": {"method": "r²SCAN", "program": "dft", "energy_above_hull_meV_per_atom": 0, "band_gap_eV": 0.0, "magnetic_order": "none"}, "notes_on_the_results": {"notes": ["The valence and conduction bands overlap, by at least 0.40 eV."]}, "run_times": {"this_property": ["HSE06 single point with band energies (18 atoms, 72 k-points, bands at 8 k-points): 75 s on 16 vCPUs (Intel Xeon)."]}}